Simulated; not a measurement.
{"formula": "SrZn2SnGe", "space_group": "I4mm", "property": "electric field gradients and quadrupole couplings", "method": {"name": "r²SCAN", "program": "dft", "known_error": "In our tests on 74 crystals, 83 quadrupole couplings of various elements lay typically 10% from the measured ones, and within 25% four times in five, though small ones can be far off."}, "notes": ["The gradients are for atoms at rest. Vzz is the tensor's principal value of largest size. A coupling is the size of eQVzz/h, for the isotope's tabulated quadrupole moment Q (Stone, IAEA, INDC(NDS)-0833, 2021).", "Spin–orbit coupling is left out, which can move the gradients at and beside Sn. In our tests it moved some heavy elements' by next to nothing, and Bi's in Bi₂Se₃ by over half."], "caution": "Some of these results are doubtful; see the notes after them.", "structure": {"cell": {"a": 4.534, "c": 10.942}, "sites": [["Sr", "2a", 0, 0, 0], ["Zn", "4b", 0, 0.5, 0.2373], ["Sn", "2a", 0, 0, 0.3732], ["Ge", "2a", 0, 0, 0.6196]], "relaxed_in": "r²SCAN", "starting_structure": "a calculated one from the Open Quantum Materials Database"}, "values": {"sites": {"Sr": {"Vzz_1e21_V_per_m2": 1.92, "asymmetry": 0.0, "isotope": "87Sr", "quadrupole_coupling_size_MHz": 14.1, "highest_NQR_line_MHz": 2.36}, "Zn": {"Vzz_1e21_V_per_m2": -2.22, "asymmetry": 0.05, "Vzz_axis": "along c", "isotope": "67Zn", "quadrupole_coupling_size_MHz": 6.53, "highest_NQR_line_MHz": 1.96}, "Sn": {"Vzz_1e21_V_per_m2": 11.1, "asymmetry": 0.0}, "Ge": {"Vzz_1e21_V_per_m2": 7.02, "asymmetry": 0.0, "isotope": "73Ge", "quadrupole_coupling_size_MHz": 33.3, "highest_NQR_line_MHz": 5.54}}}, "ground_state": {"method": "r²SCAN", "program": "dft", "energy_above_hull_meV_per_atom": 33, "magnetic_order": "none"}, "notes_on_the_results": {"notes": ["At Sr, Sn and Ge, a coarser mesh of k-points may change the gradient by up to a quarter, or by 0.04 × 10²¹ V/m² where it is small."]}, "run_times": {"this_property": ["r²SCAN single point with electric field gradients (5 atoms, 3,888 k-points): 14 s on 16 vCPUs (AMD EPYC).", "r²SCAN single point with electric field gradients (5 atoms, 1,600 k-points): 25 s on 4 vCPUs (AMD EPYC).", "Together these used 5.4 vCPU-minutes."]}}